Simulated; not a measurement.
{"formula": "Sr2LaBiO6", "space_group": "R-3", "property": "spin–orbit splittings at the band edges", "method": {"name": "r²SCAN with spin–orbit coupling", "program": "dft", "known_error": "In our tests on 11 semiconductors with no atom heavier than tellurium, r²SCAN's split-off energies were typically 5% under the measured ones (in Carrier and Wei, arXiv:cond-mat/0403409), while its gaps are usually too narrow, and its spin splittings have had only one test against measurement (Sakano et al., arXiv:1205.3005)."}, "notes": ["The bands, and so the gap, were made self-consistent with spin–orbit coupling, with no atom moved.", "The crystal has an inversion, which with time reversal keeps every level twofold, so no band's spins are split.", "Coordinates of k are in the reciprocal axes of the conventional cell.", "The remaining notes are on the crystal's structure and ground state.", "The gap in r²SCAN is typically 20 to 30% too narrow, by our tests."], "caution": "The crystal's structure or ground state is in some doubt; see the notes after the results.", "structure": {"cell": {"a": 6.171, "c": 14.701}, "sites": [["Sr", "6c", 0, 0, 0.2668], ["La", "3a", 0, 0, 0], ["Bi", "3b", 0, 0, 0.5], ["O", "18f", 0.0339, 0.4204, 0.251]], "relaxed_in": "r²SCAN", "starting_structure": "a calculated one from the Open Quantum Materials Database"}, "values": {"r²SCAN_gap_without_the_coupling_eV": 2.83, "r²SCAN_gap_with_the_coupling_eV": 2.84, "valence_top_at": "zone-boundary point k = (0.5, 0, 0.5)", "conduction_bottom_at": "zone-boundary point k = (0, 0.5, 1)", "valence_spin_splitting_meV": 0, "valence_spin_splitting_coefficient_α_eV_Å": 0, "conduction_spin_splitting_meV": 0, "conduction_spin_splitting_coefficient_α_eV_Å": 0}, "ground_state": {"method": "r²SCAN", "program": "dft", "energy_above_hull_meV_per_atom": 20, "magnetic_order": "none"}, "notes_on_the_results": {"notes": ["Without the coupling, the valence edge at the zone-boundary point k = (0.5, 0, 0.5) has three levels within 225 meV. With it, the second pair of levels there lies 108 meV lower than the first, and the third 271 meV lower. The closest fit to one threefold level has a split-off energy of 132 meV. That doesn't count as a value, since without the coupling another level lies only 174 meV beyond them, and may be among those pairs.", "Without the coupling, the conduction edge isn't a threefold level that lies clear of the other bands, so it gets no split-off energy.", "The remaining notes are on the crystal's structure and ground state.", "The crystal lies 20 meV per atom above another structure of this formula, one from the Materials Project in space group P2_1/c."]}, "run_times": {"this_property": ["r²SCAN+SOC single point with band energies (10 atoms, 4×4×4 k-mesh, with a search for the band edges over many further k-points): 11 s on 16 vCPUs (AMD EPYC)."]}}